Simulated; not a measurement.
{"formula": "DyCd3", "space_group": "Cmcm", "property": "electric field gradients and quadrupole couplings", "method": {"name": "r²SCAN", "program": "our DFT code", "known_error": "In our tests on 74 crystals, 83 quadrupole couplings of various elements lay typically 10% from the measured ones, and within 25% four times in five, though small ones can be far off."}, "notes": ["The gradients are for atoms at rest. Vzz is the tensor's principal value of largest size. A site's number counts its element's sites in the structure's order.", "In our tests on five metals of lanthanides with 4f in the core, each relaxed in both codes, our DFT code's and VASP's gradients at atoms other than the lanthanide and Pt differed by up to a quarter, and small ones and their asymmetries by more.", "The remaining notes are on the crystal's structure and ground state.", "Dy is calculated as trivalent, with its 4f electrons held in the core, so their moment and levels are left out. Its PAW file is pslibrary's, regenerated with an added f projector that was set by agreement with VASP."], "values": {"sites": {"Dy": {"Vzz_1e21_V_per_m2": null}, "Cd1": {"Vzz_1e21_V_per_m2": 7.88, "asymmetry": 0.3, "Vzz_axis": "along b"}, "Cd2": {"Vzz_1e21_V_per_m2": -8.42, "asymmetry": 0.67, "Vzz_axis": "at 54° to its shortest bond (to Cd)"}}}, "structure": {"cell": {"a": 7.039, "b": 10.879, "c": 4.83}, "sites": [["Dy", "4c", 0, 0.1376, 0.25], ["Cd", "4c", 0, 0.6743, 0.25], ["Cd", "8g", 0.2157, 0.4067, 0.25]], "relaxed_in": "r²SCAN", "starting_structure": "a calculated one from the Materials Project"}, "ground_state": {"method": "r²SCAN", "program": "our DFT code", "energy_above_hull_meV_per_atom": 0, "magnetic_order_without_4f_moments": "none"}, "notes_on_the_results": {"notes": ["In 10²¹ V/m², Vzz comes out as −7.23 (asymmetry 0.23) at Dy. That isn't given as a value, since the 4f electrons are frozen as a round shell, which leaves out their own gradient."]}, "run_times": {"this_property": ["Our DFT code, r²SCAN single point with electric field gradients, 2 runs (8 atoms): 13 s (1,100 k-points) and 24 s (2,112 k-points) on 16 vCPUs (AMD EPYC)."]}}